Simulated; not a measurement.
{"title": "an adsorbed RuF₃ taking F from the terrace, and leaving as RuF₄, on Ru(10-10) with 9 F on the cell's terrace", "sort": "a metal adatom's uptake of a ligand, and its desorption", "process": "chemical etching, by neutral molecules or atoms in a vacuum, with no ions, light or solvent", "equation": "*RuF₃ + *F → RuF₄(g)", "notation": "A star marks an atom or group that is bound to the metal, and (g) one molecule in the gas. The adatom is written with every ligand that touches it, whether or not that also touches the terrace.", "surface": "Ru(10-10), with one Ru adatom as *RuF₃, and 9 further F on the terrace in each cell (9.8 per nm²). A learned potential relaxed 240 arrangements, and DFT 3 of the lowest that have just those ligands on the adatom, a further F near it and a whole terrace. The lowest that kept those ligands and the terrace in DFT is used, and another form may be lower.", "series": [{"series": "A metal's adatom takes a ligand from the terrace and desorbs (the element that it takes: F; the atoms of that element that it already has: 3; its other ligands, which are O atoms: 0; the atoms of that element on the cell's terrace: 9)", "what_changes": "the metal and its face", "here": "Ru on Ru(10-10)"}, {"series": "A metal's adatom takes a ligand from the terrace and desorbs (the metal and its face: Ru on Ru(10-10); the atoms of that element that it already has: 3; its other ligands, which are O atoms: 0; the atoms of that element on the cell's terrace: 9)", "what_changes": "the element that it takes", "here": "F"}, {"series": "A metal's adatom takes a ligand from the terrace and desorbs (the metal and its face: Ru on Ru(10-10); the element that it takes: F; its other ligands, which are O atoms: 0; the atoms of that element on the cell's terrace: 9)", "what_changes": "the atoms of that element that it already has", "here": 3}, {"series": "A metal's adatom takes a ligand from the terrace and desorbs (the metal and its face: Ru on Ru(10-10); the element that it takes: F; the atoms of that element that it already has: 3; its other ligands, which are O atoms: 0)", "what_changes": "the atoms of that element on the cell's terrace", "here": 9}], "method": {"slab": "The slab was cut from the bulk crystal, with 8 atomic layers. The lowest 4 are held at the bulk's places. For this record DFT relaxed all but the 32 held atoms of the slab's 77 (Ru₆₅F₁₂), in a periodic cell of 10.79 by 10.07 Å at 122° (0.92 nm²) that is 25 Å high.", "dft": "Plane-wave PAW DFT, with a cutoff of 570 eV (around which the plane waves fade out), a 3×3 mesh of k-points centred on Γ, Gaussian smearing of 0.2 eV and a dipole correction. Each gas is one molecule in a box, at the same cutoff. Structures were converged on r²SCAN+rVV10's own forces, to 0.03 eV/Å unless a doubt says otherwise, by our optimiser, in which a learned potential only chooses the next point. Each energy is then a single point with a search for lower electronic states, magnetic ones included. The values in rev-vdW-DF2 and RPBE are such single points on r²SCAN+rVV10's structures, and not those methods' own minima or saddles. RPBE has no dispersion term, so can put a state that dispersion binds, as it does a large adsorbed molecule, far too high.", "search": "Paths were searched with the potential PET-MAD (PET-MAD-S 1.6, learned from r²SCAN without spin), with D3(BJ) added. From 8 choices of reacting atoms it relaxed 395 poses with the bonds half made, tried to climb from 46 of them to saddles, and drove the bonds from 40 other starts, and found 67 paths, repeats included. The choices were of these sorts: with F pulled along the terrace; with F pulled off the terrace. 7 of the lowest paths were then tried in DFT. The record gives the lowest, preferring those without side reactions. Each saddle has a negative curvature in DFT, and was followed down on both sides. A lower path, or another reaction altogether, may exist. Beside those counts, a second search from 69 new starts, with another learned potential, offered DFT two further paths. The path that is given came from it. Lastly, a learned potential tried 61 hops, turns and uptakes, in search of a lower route, with any minima that the terrace's symmetry or an exchange of like atoms relates taken as one. That gave none that DFT confirmed as clearly lower.", "zero_point_terms": "They are harmonic, from the vibrations of 7 atoms at and around the reacting bonds, with all the others held.", "warnings": "The optimiser's points go through the program's interface for dynamics, which can warn of a trajectory's energy whenever the search jumps to an unrelated structure. A real change of electronic state at a given structure shows against its single point, and is then listed as a doubt."}, "known_errors": ["This sort of step hasn't been checked against measurements. In a related check of 14 measured bonds of H, O, Cl and I atoms to metals, r²SCAN+rVV10 overbound by a mean 12% (28% in the four with a halogen), where RPBE erred by 5%.", "In 25 such steps whose site and path were searched again, from other seeds and harder, the barrier moved by a mean 0.09 eV (16%). It fell by 0.1 to 0.2 eV in four, and rose by 0.1 to 0.5 eV in six. ", "Energies are electronic ones, extrapolated to no smearing, with no zero-point, thermal or entropy terms and no spin–orbit coupling. They hold for this slab and coverage, and the slab's size wasn't varied for this case.", "The adatom stands for one that a step edge, an ion or earlier etching has supplied, and the cost of making it isn't included. Real metals often etch through a thicker reacted layer, or as dimers and trimers, which weren't calculated."], "doubts": ["The leaving molecule has an open shell, for which semilocal DFT without spin–orbit coupling is less sure. That bears only on the energies to the gas.", "Some of these results are doubtful; see the notes after them."], "reacting_bonds": {"mechanism_searched": "The adatom binds one more F, which may also stay bound to the terrace. The path ends at the adsorbed RuF₄, if that has a minimum, and the desorption is then given only as an energy.", "bonds_to_form": ["Ru65–F69"], "bonds_free_to_break_or_stay": ["Ru63–F69", "Ru57–F69"]}, "outcome": "One saddle was found on the path. The step's largest rise is from the path's end to the products apart. At the path's end the new ligand is on 1 terrace atom.", "values": [{"quantity": "barrier", "definition": "The energy of the saddle less that of the surface before the step.", "eV": {"r²SCAN+rVV10": 0.22, "rev-vdW-DF2": 0.33, "RPBE": 0.34}, "agreement": "The slab's 2 methods with dispersion span 0.11 eV, or 50% of r²SCAN+rVV10's value.", "zero_point_term_to_add_eV": {"r²SCAN+rVV10": -0.02}}, {"quantity": "reverse barrier", "definition": "The energy of the saddle less that of the path's end.", "eV": {"r²SCAN+rVV10": 0.25, "rev-vdW-DF2": 0.26, "RPBE": 0.13}, "agreement": "The slab's 2 methods with dispersion span 0.01 eV, or 4% of r²SCAN+rVV10's value.", "zero_point_term_to_add_eV": {"r²SCAN+rVV10": -0.02}}, {"quantity": "largest rise", "definition": "Each method's own largest rise from one state to a later one, between the reactants and the products, among the states that it calculated. In r²SCAN+rVV10 it's from the path's end to the products apart.", "eV": {"r²SCAN+rVV10": 3.77, "rev-vdW-DF2": 3.57, "RPBE": 1.44}, "agreement": "The slab's 2 methods with dispersion span 0.20 eV, or 5% of r²SCAN+rVV10's value.", "zero_point_term_to_add_eV": {"r²SCAN+rVV10": -0.03}}, {"quantity": "reaction energy", "definition": "The energy of the products apart less that of the surface before the step. It's negative where the step releases energy. The surface after is the lowest of 3 relaxed forms.", "eV": {"r²SCAN+rVV10": 3.73, "rev-vdW-DF2": 3.57, "RPBE": 1.44}, "agreement": "The slab's 2 methods with dispersion agree on the sign, and span 0.16 eV, or 4% of r²SCAN+rVV10's value. RPBE, without dispersion, has the same sign as r²SCAN+rVV10.", "zero_point_term_to_add_eV": {"r²SCAN+rVV10": -0.03}}, {"quantity": "reaction energy before anything leaves", "definition": "The energy of the path's end less that of the surface before the step. The path's end may not be the adsorbed product's lowest form.", "eV": {"r²SCAN+rVV10": -0.04, "rev-vdW-DF2": 0.07, "RPBE": 0.21}, "agreement": "The slab's 2 methods with dispersion disagree on the sign, and span 0.11 eV. RPBE, without dispersion, has the opposite sign to r²SCAN+rVV10.", "zero_point_term_to_add_eV": {"r²SCAN+rVV10": 0.0}}, {"quantity": "desorption energy of what leaves", "definition": "The energy of the products apart less that of the path's end. It includes the surface's relaxation afterwards, and no barrier to it was searched for. The path's end may not be the adsorbed product's lowest form.", "eV": {"r²SCAN+rVV10": 3.77, "rev-vdW-DF2": 3.5, "RPBE": 1.23}, "agreement": "The slab's 2 methods with dispersion agree on the sign, and span 0.27 eV, or 7% of r²SCAN+rVV10's value. RPBE, without dispersion, has the same sign as r²SCAN+rVV10.", "zero_point_term_to_add_eV": {"r²SCAN+rVV10": -0.03}}, {"quantity": "reaction energy to the lowest adsorbed product found", "definition": "The energy of the lowest adsorbed product of a separate search, to which no path was calculated, less that of the surface before the step. In it the adatom is on 3 terrace atoms, and has F at 2.01 Å (on 1 terrace atom), F at 2.01 Å (on 1 terrace atom), F at 2.01 Å (on 1 terrace atom) and F at 2.01 Å (on 1 terrace atom).", "eV": {"r²SCAN+rVV10": -0.28, "rev-vdW-DF2": -0.14, "RPBE": 0.08}, "agreement": "The slab's 2 methods with dispersion agree on the sign, and span 0.14 eV, or 50% of r²SCAN+rVV10's value. RPBE, without dispersion, has the opposite sign to r²SCAN+rVV10."}, {"quantity": "desorption energy from the lowest adsorbed product found", "definition": "The energy of the products apart less that of this adsorbed product. No barrier to it was searched for.", "eV": {"r²SCAN+rVV10": 4.02, "rev-vdW-DF2": 3.71, "RPBE": 1.36}, "agreement": "The slab's 2 methods with dispersion agree on the sign, and span 0.31 eV, or 8% of r²SCAN+rVV10's value. RPBE, without dispersion, has the same sign as r²SCAN+rVV10."}], "rate_constants": {"about": "log₁₀ of rates in s⁻¹ over one saddle at one site, by harmonic transition-state theory. Each takes its method's energies, and r²SCAN+rVV10's quantum vibrations of the atoms that the zero-point terms cover, with those under 50 cm⁻¹ raised to that. The spread is that of the methods with dispersion. It isn't the whole error, since tunnelling, other paths, anharmonic motion and the other atoms' entropy are left out. None is given where a barrier is too low for the theory, or from a molecule that the method binds by under 3kT. They haven't been checked against measurements, and aren't rates of growth or etching.", "tables": [{"of": "From the surface before the step over the saddle. The products lie above this saddle, so the whole step can be far slower.", "rates": [{"celsius": 25, "log10_per_second": {"r²SCAN+rVV10": 9.4, "rev-vdW-DF2": 7.4, "RPBE": 7.3}, "spread_in_decades": 2.0}, {"celsius": 250, "log10_per_second": {"r²SCAN+rVV10": 10.9, "rev-vdW-DF2": 9.8, "RPBE": 9.7}, "spread_in_decades": 1.1}, {"celsius": 600, "log10_per_second": {"r²SCAN+rVV10": 11.7, "rev-vdW-DF2": 11.1, "RPBE": 11.0}, "spread_in_decades": 0.6}]}, {"of": "Backwards from the path's end over the saddle.", "rates": [{"celsius": 25, "log10_per_second": {"r²SCAN+rVV10": 8.9, "rev-vdW-DF2": 8.7, "RPBE": 10.9}, "spread_in_decades": 0.2}, {"celsius": 250, "log10_per_second": {"r²SCAN+rVV10": 10.7, "rev-vdW-DF2": 10.6, "RPBE": 11.8}, "spread_in_decades": 0.1}, {"celsius": 600, "log10_per_second": {"r²SCAN+rVV10": 11.6, "rev-vdW-DF2": 11.6, "RPBE": 12.3}, "spread_in_decades": 0.0}]}]}, "notes": ["In the surface after the step the other adsorbed F atoms are in the lowest arrangement that was relaxed for this record, so the energies to the gas include their rearranging.", "In rev-vdW-DF2 the atoms' moments differ much from r²SCAN+rVV10's in the surface before the step, the saddle, the path's end and the surface after the step.", "In RPBE the atoms' moments differ much from r²SCAN+rVV10's in the surface before the step, the saddle, the path's end and the surface after the step."], "states": {"about": "All of these are r²SCAN+rVV10's, unless a key names another method. An atom's number is its place in the cell, and a bonded neighbour is any atom within about 1.3 times the sum of the covalent radii, which at a saddle can be a mere contact. Energies count from the surface before the step, with any arriving gas far away. An imaginary wavenumber is from DFT's curvature along a direction that the optimiser's model gave, so its size is a lower limit. Atoms' moments are Hirshfeld's. Where a molecule has no bound empty level, its LUMO is a state of its box. A d band's centre is taken from 10 eV below the Fermi level to 5 eV above. The dipole is the whole cell's, and is positive where its positive end is on top.", "in_order": [{"state": "the surface before the step", "is": "a minimum", "energy_eV": 0.0, "lengths_Å": {"Ru65–F69": 2.84, "Ru63–F69": 2.16, "Ru57–F69": 2.04}, "bonded_neighbours_Å": {"Ru57": "F69 2.04, F74 2.22, 8 Ru at 2.57 to 2.72", "Ru63": "F69 2.16, F71 2.40, 9 Ru at 2.56 to 2.72", "Ru65": "F66 1.84, F67 2.04, F68 2.05, Ru62 2.53, Ru55 2.57, Ru63 2.58, Ru49 2.63", "F69": "Ru57 2.04, Ru63 2.16"}, "bader_charges_e": {"Ru57": 0.46, "Ru63": 0.38, "Ru65": 1.03, "F69": -0.61}, "moments_muB": {"cell": 0.47, "Ru57": -0.03, "Ru63": 0.04, "Ru65": 0.01, "F69": 0.0}, "work_function_eV": 7.17, "d_band_centres_from_the_fermi_level_eV": {"Ru57": -1.89, "Ru63": -2.03, "Ru65": -1.5}, "cell's_moment_by_method_muB": {"r²SCAN+rVV10": 0.5, "rev-vdW-DF2": 0.0, "RPBE": 0.0}, "dipole_e_Å": -1.16}, {"state": "the path's start", "is": "a minimum", "energy_eV": 0.0, "lengths_Å": {"Ru65–F69": 2.85, "Ru63–F69": 2.16, "Ru57–F69": 2.03}}, {"state": "the saddle", "is": "a saddle", "energy_eV": 0.22, "lengths_Å": {"Ru65–F69": 2.36, "Ru63–F69": 2.17, "Ru57–F69": 2.19}, "angles_deg": {"Ru63–F69–Ru65": 70, "Ru57–F69–Ru65": 109}, "imaginary_wavenumber_per_cm": 78, "bonded_neighbours_Å": {"Ru57": "F69 2.19, F74 2.26, 8 Ru at 2.64 to 2.67", "Ru63": "F69 2.17, 9 Ru at 2.57 to 2.69", "Ru65": "F66 1.90, F67 2.00, F68 2.02, F69 2.36, Ru62 2.61, Ru63 2.61, Ru49 2.62, Ru55 2.63", "F69": "Ru63 2.17, Ru57 2.19, Ru65 2.36"}, "bader_charges_e": {"Ru57": 0.4, "Ru63": 0.31, "Ru65": 1.17, "F69": -0.64}, "moments_muB": {"cell": 1.01, "Ru57": -0.48, "Ru63": 0.13, "Ru65": 0.89, "F69": 0.04}, "work_function_eV": 6.87, "dipole_e_Å": -1.01}, {"state": "the path's end", "is": "a minimum", "energy_eV": -0.04, "lengths_Å": {"Ru65–F69": 2.03, "Ru63–F69": 2.21, "Ru57–F69": 2.45}, "bonded_neighbours_Å": {"Ru57": "F74 2.29, 8 Ru at 2.60 to 2.69", "Ru63": "F69 2.21, 9 Ru at 2.57 to 2.69", "Ru65": "F66 1.95, F67 1.99, F68 2.01, F69 2.03, Ru63 2.59, Ru49 2.64, Ru62 2.69, Ru55 2.71", "F69": "Ru65 2.03, Ru63 2.21"}, "bader_charges_e": {"Ru57": 0.34, "Ru63": 0.31, "Ru65": 1.16, "F69": -0.63}, "moments_muB": {"cell": -0.16, "Ru57": -0.63, "Ru63": 0.07, "Ru65": 0.09, "F69": -0.01}, "work_function_eV": 6.51, "dipole_e_Å": -0.83, "other_bonds_since_the_reactants": "Ru62–F66 formed"}, {"state": "the surface after the step", "is": "a minimum", "bonded_neighbours_Å": {"Ru57": "F70 2.08, F73 2.24, 8 Ru at 2.60 to 2.73", "Ru63": "F71 2.08, F73 2.25, 8 Ru at 2.60 to 2.73"}, "bader_charges_e": {"Ru57": 0.4, "Ru63": 0.4}, "moments_muB": {"cell": 1.61, "Ru57": -0.3, "Ru63": 0.33}, "work_function_eV": 6.35, "cell's_moment_by_method_muB": {"r²SCAN+rVV10": 1.6, "rev-vdW-DF2": 0.0, "RPBE": 0.0}, "dipole_e_Å": -0.74}, {"state": "the leaving gas", "is": "a molecule of RuF₄", "lengths_Å": {"Ru65–F69": 1.85}, "bonded_neighbours_Å": {"Ru65": "F66 1.85, F68 1.85, F69 1.85, F67 1.85", "F69": "Ru65 1.85"}, "bader_charges_e": {"Ru65": 2.17, "F69": -0.54}, "moments_muB": {"molecule": 4.0, "Ru65": 3.05, "F66": 0.24, "F67": 0.24, "F68": 0.24}, "homo_lumo_gap_eV": {"r²SCAN+rVV10": 1.55}}]}, "structures": {"about": "Positions in Å of the reacting groups and the atoms that hold them, with the vacuum along +z. The minima and saddles are r²SCAN+rVV10's. The slab is periodic in its plane, so two bonded atoms may be printed a cell apart.", "the path's start": "Ru49 4.00 5.32 12.95; Ru55 1.38 5.30 12.94; Ru57 5.43 7.44 13.77; Ru61 0.07 7.34 13.88; Ru62 2.68 3.24 13.67; Ru63 2.71 7.38 13.74; Ru64 5.30 3.30 13.89; Ru65 2.63 5.26 15.20; F66 2.54 5.10 17.03; F67 4.48 4.46 15.48; F68 0.80 6.15 15.48; F69 4.15 7.66 15.33", "the saddle": "Ru49 4.01 5.32 12.94; Ru55 1.38 5.30 12.97; Ru57 5.38 7.43 13.75; Ru61 0.07 7.37 13.87; Ru62 2.70 3.22 13.68; Ru63 2.71 7.41 13.65; Ru64 5.30 3.30 13.89; Ru65 2.72 5.32 15.22; F66 1.97 4.02 16.38; F67 4.49 4.45 15.53; F68 0.97 6.28 15.52; F69 3.98 7.32 15.42", "the path's end": "Ru49 4.02 5.32 12.94; Ru55 1.37 5.31 12.97; Ru57 5.39 7.43 13.70; Ru61 0.05 7.38 13.88; Ru62 2.70 3.24 13.70; Ru63 2.70 7.44 13.65; Ru64 5.31 3.32 13.88; Ru65 2.78 5.42 15.28; F66 1.85 3.76 15.72; F67 4.51 4.47 15.57; F68 1.01 6.33 15.57; F69 3.81 7.15 15.54"}, "notes_on_the_results": {"doubts": ["In r²SCAN+rVV10 this slab is slightly lower with weak magnetic moments, which are probably an artefact of the functional."]}, "run_times": ["search for an adatom's site with the learned potential PET-MAD and D3(BJ), 2 runs (77 atoms): 508 to 590 s each on 16 vCPUs (Intel Xeon).", "r²SCAN+rVV10 relaxation, with the learned potential PET-MAD choosing the steps, 13 runs (72 to 77 atoms): 320 to 4,851 s each on 16 vCPUs (AMD EPYC, AMD EPYC 9755, Intel Xeon, Intel Xeon 6975P-C, Intel Xeon Platinum 8259CL).", "r²SCAN+rVV10 single point, with a search for lower electronic states, 16 runs (72 to 77 atoms): 1,527 to 5,271 s each on 16 vCPUs (AMD EPYC, AMD EPYC 9755, Intel Xeon, Intel Xeon 6975P-C, Intel Xeon Platinum 8488C).", "r²SCAN+rVV10 relaxations of a molecule in the DFT code, from several shapes and spins (5 atoms): 1,637 s on 8 vCPUs (AMD EPYC).", "starts for a second search with the learned potential PET-MAD and D3(BJ), 2 runs (77 atoms): 180 to 198 s each on 8 vCPUs (Intel Xeon).", "searches for saddles and their ends with a learned potential, and not DFT, 7 runs (77 atoms): 5 to 35 s each on one shared H100.", "single points on a second search's paths with the learned potential PET-MAD and D3(BJ), 2 runs (77 atoms): 84 to 104 s each on 4 vCPUs (Intel Xeon).", "search for the step's paths with the learned potential PET-MAD and D3(BJ), 2 runs (77 atoms): 1,689 to 2,688 s each on 16 vCPUs (AMD EPYC).", "r²SCAN+rVV10 search for saddles and their ends in the DFT code, with the learned potential PET-MAD choosing the steps (77 atoms): 48,685 s on 16 vCPUs (Intel Xeon).", "relaxations with the learned potential PET-MAD and D3(BJ) (72 atoms): 282 s on 8 vCPUs (Intel Xeon).", "r²SCAN+rVV10 relaxation of a molecule in the DFT code, with the learned potential PET-MAD choosing the steps, 2 runs (5 atoms): 95 to 121 s each on 8 vCPUs (AMD EPYC, AMD EPYC 9755).", "r²SCAN+rVV10 single point of a molecule in the DFT code, with a search for lower electronic states, 2 runs (5 atoms): 27 to 46 s each on 8 vCPUs (AMD EPYC, AMD EPYC 9755).", "rev-vdW-DF2 single point of a molecule in the DFT code, with a search for lower electronic states (5 atoms): 31 s on 8 vCPUs (AMD EPYC 9755).", "RPBE single point of a molecule in the DFT code, with a search for lower electronic states (5 atoms): 16 s on 8 vCPUs (AMD EPYC 9755).", "rev-vdW-DF2 single point, with a search for lower electronic states, 2 runs (77 atoms): 522 to 607 s each on 16 vCPUs (AMD EPYC 9755, Intel Xeon 6975P-C).", "RPBE single point, with a search for lower electronic states, 2 runs (77 atoms): 460 to 898 s each on 16 vCPUs (Intel Xeon 6975P-C, Intel Xeon Platinum 8488C).", "rev-vdW-DF2 single points on 3 structures in the DFT code, with a search for lower electronic states (77 atoms): 2,979 s on 16 vCPUs (AMD EPYC 9755).", "RPBE single points on 3 structures in the DFT code, with a search for lower electronic states (77 atoms): 2,557 s on 16 vCPUs (Intel Xeon 6975P-C).", "r²SCAN+rVV10 force constants by finite differences in the DFT code, 4 runs (72 to 77 atoms): 3,333 to 7,221 s each on 16 vCPUs (Intel Xeon 6975P-C).", "r²SCAN+rVV10 force constants by finite differences in the DFT code (5 atoms): 318 s on 8 vCPUs (AMD EPYC 9755).", "relaxations with a learned potential, and not DFT (77 atoms): 1 s on one shared H100.", "r²SCAN+rVV10 rough relaxation of a proposed saddle across its mode in the DFT code, with the learned potential PET-MAD choosing the steps, 2 runs (77 atoms): 3,822 to 4,196 s each on 16 vCPUs (AMD EPYC 9755, Intel Xeon Platinum 8259CL)."]}